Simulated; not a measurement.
{"formula": "FeCoAl2", "space_group": "Pmma", "property": "optical response and colour of a metal", "method": {"name": "r²SCAN", "program": "dft", "known_error": "In our tests on 21 metals, its reflectance near 633 nm missed the measured one by 4 percentage points in the median, but by 19 to 28 in copper, TiN and AuAl₂, and in an earlier test by 38 in VN."}, "notes": ["The spectrum is that of independent particles, without local fields or spin–orbit coupling. The free electrons' damping isn't calculated, but taken as 0.1 eV. The transitions between bands are smeared by 0.1 eV, and their lifetimes, which would smooth peaks and dips, are left out.", "A reflectance is a flat surface's at normal incidence, and the colour is that of its mirror reflection in daylight. They and ε are means over polarisations. The film is free-standing and has that mean ε, and the sunlight is AM1.5G. The sphere is far smaller than the wavelength, and a value for a range is a mean over photon energy.", "These are the figures of the magnetic order that is given, and can change much with that order. The plasma energy and colour can be far off if the moments are false.", "The lowest plasmon is taken as the first energy at which ε₁ rises through zero with an ε₂ under 2, or under 5 if that zero is sharp. The strongest peak of energy loss can lie far higher. Over 8 eV ε₁ often grazes zero, so the plasmon can be many eV wide, and another zero could have counted. Its energy hasn't been tested against measurement.", "The remaining notes are on the crystal's structure and ground state.", "r²SCAN puts the magnetic metals Cr, Fe and Co too low in energy beside many of their compounds, so one that has been made can seem unstable, most of all where that element is among its competing phases.", "r²SCAN can give a metal moments that are too large, or that the real one lacks, and can choose the wrong order."], "structure": {"cell": {"a": 4.081, "b": 2.83, "c": 8.173}, "sites": [["Fe", "2e", 0.25, 0, 0.1267], ["Co", "2e", 0.25, 0, 0.6235], ["Al", "2f", 0.25, 0.5, 0.3801], ["Al", "2f", 0.25, 0.5, 0.8696]], "relaxed_in": "r²SCAN", "starting_structure": "a calculated one from the Alexandria database"}, "values": {"unscreened_plasma_energy_of_free_electrons_eV": 3.85, "least_unscreened_plasma_energy_over_polarisations_eV": 3.13, "polarisation_of_plasmon_and_onset": "along b", "lowest_plasmon_eV": 18.75, "interband_onset_eV": null, "reflectance_percent": {"450 nm": 43, "550 nm": 51, "633 nm": 51, "650 nm": 50}, "permittivity_at_633_nm": {"ε1": 1.6, "ε2": 18}, "interband_ε2": {"0.5 eV": 44, "0.75 eV": 27, "1 eV": 24, "1.25 eV": 26, "1.5 eV": 19, "2 eV": 18, "3 eV": 10, "5 eV": 9.0}, "colour_CIELAB": {"L*": 76, "a*": -3, "b*": 7, "C*": 7}, "sunlight_absorbed_by_an_opaque_piece_percent": 47, "daylight_through_a_10_nm_film_percent": 28, "width_of_hyperbolic_range_eV": 0.0, "absorption_of_a_small_sphere_in_water_um2_per_um3": {"400 to 700 nm": 19, "700 to 1350 nm": 6.3}, "mean_interband_ε2_from_800_to_2500_nm": 26}, "ground_state": {"method": "r²SCAN", "program": "dft", "energy_above_hull_meV_per_atom": 41, "magnetic_order": "antiferromagnetic"}, "notes_on_the_results": {"notes": ["The DFT code chose how many empty bands to sum for the spectrum, and its ε₁ includes the higher ones' part at each photon energy. The spectrum's run starts from the saved density of an earlier SCF, which was checked to have the ground state's energy and moments. That SCF may have taken several tries, with other starts or solvers. Those count in the run's time, but not in its input, iterations or warnings.", "The free electrons' plasma energy is 3.85 eV (4.0 along a, 4.3 along b and 3.1 along c). The plasmon is given for light polarised along b, where the crystal conducts best. That polarisation's ε₁ first rises through zero at 1.79 eV, but with an ε₂ of 14 that is too damped to count as a plasmon. The lowest zero that is sharp, or has little loss, is the plasmon at 18.75 eV.", "Up to 8 eV, the mean ε₂ of the transitions between bands has a local peak of 11 at 5.6 eV. For light polarised along b, the ε₂ of the transitions between bands is already over 1 at 0.3 eV, the lowest energy that is looked at, so no onset is given. A clear window, in which it stays under 1 just above the plasmon, is looked for only where the plasmon lies under 5 eV.", "At 633 nm, depending on the polarisation, it reflects 51% along a, 49% along b and 53% along c, a contrast of 4 points.", "Between 0.5 and 5 eV, a small sphere of it in water absorbs with its most prominent peak at 3.62 eV, where its cross-section for each volume is 35 μm² per μm³ and ε is 0.25 + 7.0i for the polarisation that absorbs most. The sphere's plasmon needs ε₁ near −3.5 and a small ε₂.", "From 0.76 eV to 1.79 eV, ε₁ is negative for one polarisation and positive for another, and that is the widest of several such stretches. But to count as hyperbolic it has to be larger in size than ε₂ in both, and no such range is 0.05 eV wide. Within that stretch it comes nearest at 1.02 eV, where ε is 1.5 + 22i along a, −12 + 30i along b and 9.8 + 25i along c.", "ε₁ only grazes zero at the plasmon of 18.75 eV, so a small change in ε₁ would remove that crossing. At energies just above the plasmon it stays under 0.01, and it turns negative again at 18.82 eV. Its widest positive stretch after that is from 19.71 eV to the spectrum's end, at 24.00 eV.", "The remaining notes are on the crystal's structure and ground state.", "Another structure of this formula, one built by analogy with a form of CoNiAl₂, in space group P4/mmm, lies 26 meV per atom below the crystal."]}, "run_times": {"this_property": ["r²SCAN single point with independent-particle optics (8 atoms, 900 k-points, k·p interpolation between the k-points, spin-polarised): 65 min on 16 vCPUs (Intel Xeon)."]}}